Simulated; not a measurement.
{"material": "amorphous Si₆₁Al₃₉ oxide", "family": "silicate glasses and oxynitrides", "design": {"base": "Si", "second": "Al", "second_percent": 39, "third": null, "third_percent": 0, "fourth": null, "fourth_percent": 0, "nitrogen": 0}, "nominal_atomic_percent": {"Al": 13.9, "O": 64.35, "Si": 21.75}, "method": "One cell of this glass, which learned potentials quenched from the melt and DFT then relaxed. One cell's values scatter about the glass's. Springs kept the hot anions from pairing. So fast a quench leaves more disorder than a real glass has, and the composition may really crystallise or unmix. VASP then calculated the cells in r²SCAN+rVV10 at one k-point, without spin. A cell counts as relaxed if no force is over 0.15 eV/Å. A learned potential proposes how the ions follow a strain or a field, and directions in which it slides are pinned. That can leave one cell's modulus a fifth too high. The moduli are Voigt's averages, an upper bound. Neighbours are counted within 1.32 times the cation's usual distance to its three nearest anions, and their means are over the cations. The mean bond length averages each kind of bond's median. The formation energy is from the elements' crystals and molecules, whose runs had their own cutoff and k-meshes, with no correction. The electrons' responses are plain r²SCAN's. The spectrum is of independent electrons on a finer mesh, with the empty bands raised by HSE06's shift. Tauc's line is fitted where α is 30,000 to 200,000 per cm, and no gap is given where it ends well below the cells' lowest transitions. The index is at 633 nm, from ε∞ in a finite field, with that spectrum's dispersion.", "check_against_measurements": {"summary": "Against measurements on dense films and bulk glasses of oxides and oxynitrides, this method's mean error, and its root-mean-square error in a change, were: density 1% low and 5% (45 cases); Young's modulus 18% low and 21% (29 cases); index 1% high and 3% (34 cases); dielectric constant κ 3% low and 37% (76 cases); Tauc gap 13% low and 23% (31 cases, and 1 with no value). Over amorphous materials of all sorts, they were 1% high and 2% for 50 bond lengths, and 1% high and 13% for 53 coordination numbers. No formation energy or thermal conductivity was compared.", "properties": {"density": {"bar": "met", "least_change_taken_as_resolved": "12%"}, "Young's modulus": {"bar": "missed, with an error in a change of 21% (23% among films), against a bar of 11% and 64% for predicting no change", "least_change_taken_as_resolved": "26%"}, "refractive index": {"bar": "missed, with an error in a change of 4.1% among films, against a bar of 3.5% and 19% for predicting no change", "least_change_taken_as_resolved": "7%"}, "dielectric constant κ": {"bar": "missed, with an error in a change of 37% (45% among films), against a bar of 15% and 90% for predicting no change", "least_change_taken_as_resolved": "45%"}, "Tauc gap": {"bar": "missed, with an error in a change of 23%, against a bar of 9% and 39% for predicting no change", "least_change_taken_as_resolved": "26%"}, "mean bond length": {"bar": "missed, with an error in a change of 2.7% among films, against a bar of 2% and 22% for predicting no change", "least_change_taken_as_resolved": "4%"}, "mean coordination number": {"bar": "missed, with an error in a change of 13% (15% among films), against a bar of 10% and 69% for predicting no change", "least_change_taken_as_resolved": "17%"}}}, "atoms_in_the_cell": {"Al": 14, "O": 65, "Si": 22}, "density_g_per_cm3": 2.356, "youngs_modulus_gpa": 77.529, "mean_coordination": 4.0, "mean_bond_length_angstrom": 1.676, "formation_energy_ev_per_atom": -3.013, "bulk_modulus_gpa": 54.767, "shear_modulus_gpa": 30.667, "failures": [], "structure_from_the_learned_potential": {"cubic_cell_side_angstrom": 11.31, "positions_angstrom": {"Al": [[3.282, 10.116, 0.619], [4.195, 1.021, 7.846], [3.734, 3.754, 6.45], [9.128, 5.381, 10.611], [10.278, 3.071, 1.375], [2.14, 6.659, 6.925], [8.955, 1.164, 0.287], [3.719, 0.901, 2.305], [0.165, 2.262, 9.763], [7.87, 3.926, 1.557], [4.923, 4.372, 0.414], [2.104, 0.909, 6.237], [9.066, 4.102, 6.445], [5.338, 5.816, 6.37]], "O": [[9.132, 0.327, 6.435], [3.023, 11.062, 7.251], [7.772, 1.603, 10.425], [2.637, 6.561, 1.149], [3.602, 0.592, 0.558], [6.06, 7.238, 6.891], [7.626, 4.799, 2.99], [7.297, 10.664, 2.38], [9.173, 8.634, 9.696], [1.412, 3.274, 4.821], [10.363, 6.278, 9.572], [6.911, 11.213, 4.951], [10.162, 7.435, 4.376], [1.324, 5.791, 8.158], [0.489, 8.55, 8.879], [0.122, 3.992, 9.671], [6.681, 3.828, 0.213], [0.793, 6.479, 2.969], [3.56, 5.532, 6.545], [0.191, 8.018, 11.165], [9.464, 4.611, 0.885], [5.633, 5.577, 4.533], [6.154, 3.166, 9.03], [3.104, 10.482, 2.465], [4.747, 6.004, 11.12], [3.961, 3.491, 4.621], [10.185, 2.71, 5.657], [7.351, 9.067, 0.276], [2.71, 7.51, 10.088], [11.015, 2.907, 2.927], [4.203, 8.636, 0.585], [10.549, 1.992, 11.299], [5.049, 4.326, 2.192], [7.605, 7.301, 4.012], [3.892, 3.128, 11.149], [0.435, 0.68, 6.119], [2.842, 8.215, 7.231], [10.667, 4.93, 4.579], [7.943, 6.628, 10.787], [5.047, 9.622, 7.295], [8.899, 9.599, 4.742], [2.818, 1.082, 4.663], [3.254, 9.759, 5.152], [1.994, 9.952, 10.805], [8.527, 4.07, 9.681], [9.242, 10.847, 0.694], [3.023, 2.289, 7.078], [7.574, 9.532, 6.96], [5.648, 1.491, 7.053], [7.979, 5.186, 5.6], [9.036, 8.691, 2.289], [3.132, 5.553, 3.541], [4.248, 1.052, 9.51], [5.483, 4.064, 6.789], [2.788, 2.384, 2.491], [10.258, 4.871, 7.384], [7.935, 2.936, 7.051], [3.004, 8.053, 3.272], [8.632, 2.334, 1.648], [5.285, 9.571, 3.604], [5.266, 0.863, 3.059], [1.785, 1.755, 10.145], [6.621, 8.402, 9.149], [10.657, 1.708, 8.26], [1.128, 6.709, 5.54]], "Si": [[7.369, 5.724, 4.237], [2.647, 2.544, 4.052], [0.064, 6.408, 4.423], [8.255, 9.813, 1.397], [8.122, 10.533, 5.803], [2.356, 6.701, 2.701], [6.417, 2.831, 7.461], [7.717, 8.143, 10.32], [1.481, 8.559, 10.234], [3.692, 7.183, 0.05], [6.199, 10.945, 3.511], [10.402, 1.289, 6.738], [4.497, 4.75, 3.588], [3.526, 9.543, 6.737], [10.593, 7.926, 9.806], [7.335, 3.105, 10.12], [8.917, 8.271, 3.84], [11.134, 3.396, 4.431], [3.314, 1.728, 10.62], [3.678, 9.447, 3.632], [6.348, 8.674, 7.578], [11.259, 5.141, 8.591]]}}, "structure_relaxed_by_dft": {"cubic_cell_side_angstrom": 11.278, "positions_angstrom": {"Al": [[3.279, 10.092, 0.612], [4.182, 0.998, 7.816], [3.718, 3.741, 6.442], [9.096, 5.367, 10.588], [10.262, 3.065, 1.368], [2.141, 6.63, 6.906], [8.943, 1.148, 0.292], [3.695, 0.906, 2.295], [0.169, 2.258, 9.738], [7.85, 3.906, 1.57], [4.928, 4.358, 0.406], [2.085, 0.904, 6.217], [9.04, 4.099, 6.432], [5.328, 5.793, 6.362]], "O": [[9.09, 0.337, 6.426], [2.992, 11.025, 7.231], [7.763, 1.58, 10.396], [2.646, 6.516, 1.133], [3.59, 0.594, 0.554], [6.039, 7.231, 6.849], [7.628, 4.775, 3.006], [7.29, 10.653, 2.376], [9.134, 8.621, 9.683], [1.41, 3.283, 4.822], [10.324, 6.267, 9.547], [6.879, 11.205, 4.942], [10.135, 7.431, 4.378], [1.33, 5.772, 8.147], [0.475, 8.541, 8.841], [0.121, 3.99, 9.676], [6.673, 3.803, 0.218], [0.783, 6.454, 2.948], [3.549, 5.515, 6.527], [0.197, 8.003, 11.132], [9.438, 4.597, 0.887], [5.616, 5.558, 4.524], [6.137, 3.141, 9.005], [3.096, 10.452, 2.451], [4.756, 5.982, 11.062], [3.958, 3.472, 4.613], [10.152, 2.711, 5.647], [7.306, 9.052, 0.283], [2.703, 7.48, 10.041], [10.992, 2.895, 2.92], [4.194, 8.612, 0.571], [10.53, 1.979, 11.27], [5.047, 4.316, 2.18], [7.57, 7.292, 4.0], [3.898, 3.12, 11.097], [0.419, 0.68, 6.085], [2.821, 8.19, 7.224], [10.618, 4.923, 4.568], [7.91, 6.608, 10.768], [5.022, 9.611, 7.291], [8.859, 9.59, 4.717], [2.801, 1.075, 4.644], [3.246, 9.719, 5.137], [2.003, 9.934, 10.75], [8.505, 4.059, 9.648], [9.24, 10.799, 0.685], [3.008, 2.273, 7.064], [7.55, 9.511, 6.947], [5.632, 1.469, 7.022], [7.945, 5.196, 5.616], [9.013, 8.656, 2.273], [3.115, 5.517, 3.533], [4.25, 1.01, 9.481], [5.465, 4.048, 6.777], [2.773, 2.393, 2.476], [10.235, 4.854, 7.374], [7.92, 2.921, 7.026], [3.003, 8.018, 3.248], [8.621, 2.32, 1.647], [5.278, 9.545, 3.587], [5.243, 0.874, 3.041], [1.791, 1.752, 10.1], [6.578, 8.374, 9.131], [10.632, 1.713, 8.241], [1.132, 6.683, 5.522]], "Si": [[7.347, 5.715, 4.238], [2.635, 2.543, 4.04], [0.061, 6.397, 4.408], [8.234, 9.786, 1.393], [8.086, 10.514, 5.789], [2.35, 6.667, 2.683], [6.4, 2.811, 7.433], [7.676, 8.121, 10.298], [1.481, 8.54, 10.186], [3.692, 7.155, 0.034], [6.181, 10.929, 3.499], [10.361, 1.293, 6.72], [4.488, 4.727, 3.578], [3.505, 9.514, 6.724], [10.555, 7.913, 9.779], [7.321, 3.083, 10.091], [8.889, 8.255, 3.829], [11.099, 3.393, 4.424], [3.32, 1.714, 10.579], [3.669, 9.414, 3.615], [6.323, 8.656, 7.559], [11.23, 5.131, 8.584]]}}, "run_times": ["melt and quench on the learned potential PET-MAD-S 1.6, 6 runs (101 atoms): 3,307 to 7,865 s each on 4 vCPUs (AMD EPYC, Intel Xeon).", "r²SCAN+rVV10 relaxation in VASP, 6 runs (101 atoms): 282 to 441 s each on 16 vCPUs (AMD EPYC).", "r²SCAN response to a field in VASP, 4 runs (101 atoms): 672 to 933 s each on 16 vCPUs (AMD EPYC, Intel Xeon).", "r²SCAN response to a field in VASP (again, by damped steps, as the Born charges had missed their sum rule), 3 runs (101 atoms): 926 to 2,044 s each on 16 vCPUs (AMD EPYC, Intel Xeon).", "r²SCAN+rVV10 force constants in VASP, 4 runs (101 atoms): 459 to 952 s each on 16 vCPUs (AMD EPYC).", "r²SCAN+rVV10 elastic constants in VASP, 6 runs (101 atoms): 678 to 1,161 s each on 16 vCPUs (AMD EPYC, Intel Xeon).", "HSE06 levels in VASP, 4 runs (101 atoms): 104 to 144 s each on 16 vCPUs (AMD EPYC, Intel Xeon).", "r²SCAN optical spectrum in VASP, 4 runs (101 atoms): 333 to 418 s each on 16 vCPUs (AMD EPYC, Intel Xeon)."]}